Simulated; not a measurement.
{"property": "binding energies and charge levels of a defect pair", "host": "diamond", "formula": "C", "space_group": "Fd-3m", "defect": "P on a site of C next to an interstitial H", "symbol": "P_C–H_i", "method": "The defects' values and the gaps are calculated by DFT, and not measured. The main ones are the hybrid HSE06's, with r²SCAN's beside them where those were obtained. The program is the DFT code, a plane-wave PAW code, at 420 eV, with one mean-value k-point in each supercell. In every functional the cell is held at r²SCAN's lattice, and the host's sites and the distances between them are r²SCAN's. At each charge r²SCAN relaxed many starts in the small cell (sites, bonds made or broken, spins and random moves), and the best of those in the main cell. HSE06 then relaxed the best few at the charges that might be stable, with further starts where a carrier might settle on one atom. In the main cell the lowest states' energies add r²SCAN's change from that k-point to a 2×2×2 mesh. Charged cells have Kumagai and Oba's correction (Phys. Rev. B 89, 195205), by our own code, with the static permittivity. Band edges are the perfect crystal's in the same functional, a hybrid's from a coarse mesh plus r²SCAN's change to a fine one, and they aren't shifted to the measured gap. As a check of the size, r²SCAN's lowest structures were relaxed again in the large cell. There is no spin–orbit coupling, dispersion term or vibrational energy. Each run's spin is collinear and fixed. Open shells with no net spin were tried only on dangling bonds in a covalent crystal, or where some moments had turned over by themselves. Holes on separate anions were mostly tried only with parallel spins, so their net spin is undecided.", "known_error": "Against 60 measured levels of pairs, most of them in Si and none a deep one in an oxide, this method's HSE06 missed by 0.09 eV on average and by at most 0.42, so close levels or spins may be in the wrong order, and 14 of the 60 came out metastable or at or beyond a band's edge. Against 18 measured binding energies HSE06 missed by 0.21 eV on average and by at most 0.74, nearly always binding too strongly. Other functionals' values weren't checked against measurements. Levels in wide-gap oxides and nitrides are probably less sure, since they move with the share of exact exchange. The large cell moved about 95% of r²SCAN's levels and bindings by 0.09 eV or less, though it tends to move a layered host's further. Searching 61 defects again, with three times the random moves, found a lower state in HSE06 for 5 of them, by 0.2 to 0.5 eV, and at 7 of 183 stable charges.", "definitions": "The two parts are nearest neighbours of their kinds of site, and an interstitial lies beside its partner or on an atom beside it. A binding energy is the separate parts' energy less the pair's, so it's positive where they attract. At a fixed charge the parts share it in the cheapest way that their counted states allow, which may leave a hole (h⁺) or an electron (e⁻) to the crystal. At a given Fermi level each has its own stable charge, and electrons come and go at that level. A neutral defect is the lowest of its neutral state and its charged ones with their carriers given to the crystal, at the band's edge or self-trapped. Each charge has the lowest sites, shape and spin that were found for it, so a level may join states on unlike sites. Levels are thermodynamic. Stable charges, structures and unlabelled values are HSE06's. A level at or just beyond an edge is of a localised state, and may lie inside the real gap, above all where HSE06's is too narrow. Another functional's values are for the same charges, from its own valence band, and may lie outside its own gap. They're left out where no such state was obtained in it, or its lowest isn't counted. A state isn't counted if a carrier has over 30% of its weight spread on the far half of the atoms, so shallow, hydrogen-like levels are missing, and such a donor or acceptor shows as charged across the gap. Nor is one in which the host breaks down at an extreme charge, by joining its anions with more holes than the parts bring or by further atoms leaving their sites, though most that have a milder charge's shape do count, as do most pairs with v_O at +2. Such states weren't searched in full. A state's energy is its cell's less the perfect cell's, with its electrons exchanged at the valence band's top and no reservoir for its atoms. Its nearest atoms are in Å from its middle. An atom's moment is the spin in its share of the cell, which can be a neighbour's dangling bond's. A small v is a vacancy.", "notes_with_values_in_HSE06_unless_they_name_another_method": ["Some of these results are doubtful; see the notes after them."], "band_gap_eV": {"HSE06": 5.3, "r2SCAN": 4.36}, "binding_energies": {"at_fixed_charge": [{"reaction": "P_C(+1) + H_i(+1) → P_C–H_i(+2)", "binding_eV": {"HSE06": -1.16, "r2SCAN": -1.18, "r2SCAN_in_the_large_cell": -1.18}}, {"reaction": "P_C(+1) + H_i(0) → P_C–H_i(+1)", "binding_eV": {"HSE06": -0.18, "r2SCAN": -0.17, "r2SCAN_in_the_large_cell": -0.15}}, {"reaction": "P_C(+1) + H_i(-1) → P_C–H_i(0)", "binding_eV": {"HSE06": 2.16, "r2SCAN": 1.97, "r2SCAN_in_the_large_cell": 1.96}}], "by_fermi_level_in_HSE06": [{"fermi_level": "the valence band's top", "reaction": "P_C(+1) + H_i(+1) → P_C–H_i(+2)", "binding_eV": {"HSE06": -1.16}}, {"fermi_level": "mid-gap", "reaction": "P_C(+1) + H_i(0) + e⁻ → P_C–H_i(0)", "binding_eV": {"HSE06": 0.88}}, {"fermi_level": "the conduction band's bottom", "reaction": "P_C(0) + H_i(-1) → P_C–H_i(0) + e⁻", "binding_eV": {"HSE06": 1.67}}], "between_neutral_defects_in_HSE06": {"binding_eV": {"HSE06": 3.05}, "with_their_carriers_in_the_crystal": []}}, "stable_charges_in_HSE06": [2, 1, 0], "charge_transition_levels": [{"transition": "(+2/+1)", "above_valence_band_eV": {"HSE06": 0.56, "r2SCAN": -0.04, "r2SCAN_in_the_large_cell": -0.07}, "below_conduction_band_in_HSE06_eV": 4.75}, {"transition": "(+1/0)", "above_valence_band_eV": {"HSE06": 1.59, "r2SCAN": 1.22, "r2SCAN_in_the_large_cell": 1.24}, "below_conduction_band_in_HSE06_eV": 3.72}], "parts_alone": {"P_C": {"stable_charges_in_HSE06": [1, 0], "charge_transition_levels": [{"transition": "(+1/0)", "above_valence_band_eV": {"HSE06": 4.82, "r2SCAN": 4.09, "r2SCAN_in_the_large_cell": 4.04}, "below_conduction_band_in_HSE06_eV": 0.49}]}, "H_i": {"stable_charges_in_HSE06": [1, 0, -1], "charge_transition_levels": [{"transition": "(+1/0)", "above_valence_band_eV": {"HSE06": 1.54, "r2SCAN": 0.97, "r2SCAN_in_the_large_cell": 0.95}, "below_conduction_band_in_HSE06_eV": 3.77}, {"transition": "(0/-1)", "above_valence_band_eV": {"HSE06": 3.93, "r2SCAN": 3.36, "r2SCAN_in_the_large_cell": 3.34}, "below_conduction_band_in_HSE06_eV": 1.38}]}}, "states": [{"method": "HSE06, with r²SCAN's change to the finer mesh in its energy", "charge": 2, "stable_for_fermi_levels_eV": [0.0, 0.56], "net_spin_μB": 0, "structure": "One P lies on a 4-fold site of C, with 4 C at 1.69 to 1.70 Å. One H lies between the sites, with 2 C at 1.17 to 1.20 Å. Those two atoms are 2.69 Å apart.", "energy_eV": {"HSE06": -514.2}, "of_which_Kumagai_Oba_correction_eV": 1.451, "nearest_atoms": ["P -0.95 -0.79 0.54", "H 0.95 0.79 -0.54", "C -0.03 0.15 -0.55", "C 0.93 1.10 0.62", "C 1.80 1.98 -0.37", "C 0.06 -1.74 1.49", "C -1.91 0.23 1.49", "C -1.91 -1.74 -0.48", "C 0.88 -0.81 -1.34", "C 2.66 1.02 -1.28", "C 1.76 0.12 -2.19", "C -0.96 1.05 -1.33"]}, {"method": "HSE06, with r²SCAN's change to the finer mesh in its energy", "charge": 1, "stable_for_fermi_levels_eV": [0.56, 1.59], "net_spin_μB": 1, "structure": "One P lies on a 4-fold site of C, with 4 C at 1.65 to 1.70 Å and 1 H at 2.08 Å. One H lies between the sites, with 2 C at 1.13 to 1.14 Å. Those two atoms are 2.08 Å apart. Of the host's other atoms, these have drawn apart: C–C from 1.54 to 2.27 Å. Its largest moments, in μB, are 0.36 on C, 0.29 on C and 0.12 on H.", "energy_eV": {"HSE06": -513.644}, "of_which_Kumagai_Oba_correction_eV": 0.416, "nearest_atoms": ["P -0.71 -0.71 0.24", "H 0.71 0.71 -0.24", "C 0.09 0.09 -0.96", "C 1.32 1.32 0.50", "C -1.69 -1.69 -0.71", "C 0.31 -1.64 1.24", "C -1.64 0.31 1.24", "C 2.05 2.05 -0.58", "C 1.11 -0.73 -1.61", "C -0.73 1.11 -1.61", "C 2.05 0.25 1.22", "C 0.24 2.05 1.22"], "next_state_found": {"method": "HSE06", "higher_by_eV": {"HSE06": 0.27}, "net_spin_μB": 1, "structure": "One P lies on a 4-fold site of C, with 1 H at 1.51 Å and 4 C at 1.72 Å. One H lies between the sites, with 1 P at 1.51 Å and 9 C at 1.61 to 1.91 Å. Those two atoms are 1.51 Å apart. Its largest moments, in μB, are 0.44 on H."}}, {"method": "HSE06, with r²SCAN's change to the finer mesh in its energy", "charge": 0, "stable_for_fermi_levels_eV": [1.59, 5.3], "net_spin_μB": 0, "structure": "One P lies on a 4-fold site of C, with 1 H at 1.32 Å and 4 C at 1.72 to 1.78 Å. One H lies between the sites, with 1 P at 1.32 Å and 9 C at 1.64 to 1.91 Å. Those two atoms are 1.32 Å apart.", "energy_eV": {"HSE06": -512.057}, "of_which_Kumagai_Oba_correction_eV": 0, "nearest_atoms": ["P -0.38 0.38 -0.38", "H 0.38 -0.38 0.38", "C 1.36 0.51 1.36", "C -0.51 -1.36 1.36", "C 1.36 -1.36 -0.51", "C 0.53 1.52 0.52", "C 0.53 -0.53 -1.52", "C -1.52 -0.53 0.52", "C -1.41 1.41 -1.41", "C 0.42 -0.42 2.23", "C 0.42 -2.23 0.42", "C 2.23 -0.42 0.42"], "next_state_found": {"method": "HSE06", "higher_by_eV": {"HSE06": 0.82}, "net_spin_μB": 0, "structure": "One P lies on a 4-fold site of C, with 4 C at 1.59 to 1.71 Å and 1 H at 2.05 Å. One H lies between the sites, with 2 C at 1.06 to 1.29 Å. Those two atoms are 2.05 Å apart. Of the host's other atoms, these have drawn apart: C–C from 1.54 to 2.35 Å."}}, {"method": "HSE06", "charge": -1, "stable_for_fermi_levels_eV": null, "net_spin_μB": 1, "structure": "One H lies between the sites, with 2 C at 1.09 to 1.27 Å. One P lies on a 4-fold site of C, with 4 C at 1.62 to 1.72 Å and 1 H at 2.02 Å. Those two atoms are 2.02 Å apart. Of the host's other atoms, these have drawn apart: C–C from 1.54 to 2.36 Å. Its largest moments, in μB, are 0.18 on P.", "energy_eV": {"HSE06": -505.684}, "of_which_Kumagai_Oba_correction_eV": 0.168}, {"method": "HSE06, with r²SCAN's change to the finer mesh in its energy", "charge": -2, "stable_for_fermi_levels_eV": null, "net_spin_μB": 0, "structure": "One H lies between the sites, with 2 C at 1.09 to 1.27 Å. One P lies on a 4-fold site of C, with 4 C at 1.62 to 1.72 Å and 1 H at 2.03 Å. Those two atoms are 2.03 Å apart. Of the host's other atoms, these have drawn apart: C–C from 1.54 to 2.36 Å.", "energy_eV": {"HSE06": -499.363}, "of_which_Kumagai_Oba_correction_eV": 0.79}], "search": {"charges_tried": [-2, -1, 0, 1, 2, 3, 4], "r2SCAN_relaxations_in_the_small_cell": 328, "r2SCAN_relaxations_in_the_main_cell": 18, "HSE06_relaxations": 11}, "host_crystal": {"lattice": "relaxed in r²SCAN", "primitive_cell_Å": ["0.0000 1.7800 -1.7800", "-1.7800 -1.7800 0.0000", "0.0000 1.7800 1.7800"], "atoms_Å": ["C -1.3350 0.4450 -1.3350", "C -0.4450 1.3350 1.3350"], "static_permittivity_in_r2SCAN_xx_yy_zz": [5.8, 5.8, 5.8], "supercells": {"small": {"atoms": 96, "nearest_image_Å": 8.7}, "main": {"atoms": 216, "nearest_image_Å": 10.7, "matrix": [[-3, 0, 3], [-3, 0, -3], [-3, -6, -3]], "k_point": [0.23, -0.23, -0.25]}, "large": {"atoms": 512, "nearest_image_Å": 14.2}}}, "notes_on_the_results": {"notes_with_values_in_HSE06_unless_they_name_another_method": ["P_C–H_i(+2) was, in r²SCAN, 0.47 eV lower with its parts further apart, which isn't counted."]}, "run_times": ["search of many r²SCAN relaxations, four at a time, in the small cell, 11 runs (96 to 97 atoms): 296 to 741 s each on 16 vCPUs (AMD EPYC).", "r²SCAN relaxation, in the main cell, 19 runs: 26 to 149 s each on 8 vCPUs (AMD EPYC).", "HSE06 band edges, in the primitive cell (2 atoms): 8 s on 32 vCPUs (AMD EPYC).", "r²SCAN band edges, in the primitive cell, 2 runs (2 atoms): 6 to 27 s each on 32 vCPUs (AMD EPYC).", "HSE06 relaxation, in the main cell, 12 runs: 4 to 12 s each on one H100.", "r²SCAN single point, in the main cell on 2×2×2 k-points, 13 runs: 33 to 109 s each on 16 vCPUs (AMD EPYC).", "r²SCAN single point, in the main cell, 6 runs: 20 to 52 s each on 8 vCPUs (AMD EPYC).", "r²SCAN relaxation, in the large cell: 44 s on 32 vCPUs (AMD EPYC).", "r²SCAN relaxation, in the large cell, 3 runs: 5 to 8 s each on one H100."]}